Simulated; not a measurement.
{"formula": "AcPdScTe3", "space_group": "P2_1/m", "property": "orbital make-up of the electronic states", "method": {"name": "r²SCAN+rVV10, with Löwdin's projections of the states", "program": "our DFT code", "known_error": "In our tests on 61 crystals, our DFT code and VASP agreed within 0.05 eV on a centre and 1 point on a share nine times in ten, but another choice of orbitals often changes a share by 10 to 60% of itself, and typically moves a centre by 0.1 eV, or by 0.3 for an early metal's d and 0.7 for a metal's p."}, "notes": ["Our DFT code projects the states on free atoms' orbitals, made orthogonal by Löwdin's method, and our own script averages over energy, so counts and shares are approximate.", "A shell's centre is the mean energy of the middle 80% of its filled states, over all its element's atoms, and its marks are the means around their 10% and 90% points. Its count includes its share of the bonds, so a formally empty shell has one too.", "Energies are from the Fermi level, and states are counted down to −12 eV, or −17 for Sc 3d, Ac 6d, Te 5s and Te 5p. A shell may have gaps between its marks, so its centre is a mean and needn't be a level. Weight in a distant band can pull a mark far out, and the centre too.", "Densities of states are of both spins, and are converged to about 5%, except beside narrow peaks and in dips. Those at the Fermi level are averaged over about 0.1 eV, so beside a steep edge they take in its tail.", "The rest of the states lies in shells that aren't named, such as most elements' outer s, or in no orbital, as between the atoms. Most metals' empty p shells aren't projected on, so their neighbours' counts and shares take in part of that weight.", "The d shells of Sc and Ac are wide enough to take in part of the neighbours' states, so their weight in the filled states and at the Fermi level can be too high.", "The f shell of Ac is empty in the free atom, so its count is mixed in from other states, and its weight in the filled states and at the Fermi level depends much on the projection.", "These states are calculated without spin–orbit coupling, which would split Te 5p."], "caution": "The crystal's structure or ground state is in some doubt; see the notes after the results.", "structure": {"cell": {"a": 7.977, "b": 4.286, "c": 10.24, "beta": 104.73}, "sites": [["Pd", "2e", 0.0785, 0.25, 0.0978], ["Sc", "2e", 0.6925, 0.25, 0.6712], ["Ac", "2e", 0.228, 0.25, 0.7993], ["Te", "2e", 0.0745, 0.25, 0.3606], ["Te", "2e", 0.5723, 0.25, 0.3668], ["Te", "2e", 0.7182, 0.25, 0.9503]], "relaxed_in": "r²SCAN+rVV10", "starting_structure": "a calculated one from the Alexandria database"}, "values": {"filled_shells": {"Pd 4d": {"electrons_per_atom": 9.4, "centre_eV": -2.54, "lower_mark_eV": -4.3, "upper_mark_eV": -1.0}, "Sc 3d": {"electrons_per_atom": 1.8, "centre_eV": -2.79, "lower_mark_eV": null, "upper_mark_eV": -1.1}, "Ac 6d": {"electrons_per_atom": 2.1, "centre_eV": null, "lower_mark_eV": null, "upper_mark_eV": -1.1}, "Ac 5f": {"electrons_per_atom": 0.5, "centre_eV": -3.65, "lower_mark_eV": -11.0, "upper_mark_eV": -0.9}, "Te 5s": {"electrons_per_atom": 1.7, "centre_eV": -11.6, "lower_mark_eV": -12.1, "upper_mark_eV": -9.9}, "Te 5p": {"electrons_per_atom": 4.5, "centre_eV": -3.3, "lower_mark_eV": -4.9, "upper_mark_eV": -1.3}}, "states_at_the_fermi_level_per_eV_per_atom": 0.044, "mean_states_per_eV_per_atom_in_ranges_from_the_fermi_level": {"−1.5 to 0 eV": 0.52, "−0.3 to 0 eV": 0.065, "0 to 0.3 eV": 0.049, "0 to 1.5 eV": 0.5}, "shares_at_the_fermi_level_percent": {"Te 5p": 28, "Sc 3d": 26, "Pd 4d": 20, "Ac 6d": 17, "Ac 5f": 3, "Te 5s": 1, "the rest": 4}, "states_at_the_fermi_level_per_eV_per_atom_of_its_element": {"Pd 4d": 0.054, "Sc 3d": 0.068, "Ac 6d": 0.046, "Ac 5f": 0.008, "Te 5s": 0.001, "Te 5p": 0.025}}, "ground_state": {"method": "r²SCAN+rVV10", "program": "our DFT code", "energy_above_hull_meV_per_atom": 18, "magnetic_order": "none"}, "notes_on_the_results": {"notes": ["Part of Ac 6d lies far down, among the s bands, which pull its lower mark down to −11.1 eV, and can pull its centre too, which comes out at −3.90 eV, so neither is given as a value.", "Part of Sc 3d lies far down, among the s bands, which pull its lower mark down to −7.3 eV, so that isn't given as a value.", "Within 1.5 eV of the Fermi level the density of states, per eV and atom and averaged over about 0.1 eV, is highest (1.42) at +1.40 eV. Within 1.5 eV of the Fermi level it is lowest (0.035) at +0.05 eV.", "The remaining notes are on the crystal's structure and ground state.", "The ground state's bands, in r²SCAN+rVV10, touch or overlap only slightly, and that functional can close a real gap."]}, "run_times": {"this_property": ["Our DFT code, r²SCAN+rVV10 single point with density of states (12 atoms, 160 k-points, 945-point k-mesh for the density of states): 88 s on 16 vCPUs (Intel Xeon)."]}}